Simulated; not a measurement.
{"formula": "Ba2B10O17", "space_group": "P-1", "property": "relaxed structure and ground state", "method": {"name": "rev-vdW-DF2", "program": "VASP 6.6.1", "in_general": "The crystal is relaxed with density functional theory in VASP, a plane-wave PAW code, using rev-vdW-DF2, a nonlocal van der Waals functional, with spin. DFT starts from a learned potential's guess (PET-MAD or PET-OMat) where that lies near the starting structure, and from the starting structure too where the guess goes far. A few collinear magnetic orders are tried wherever a moment survives, and the relaxation keeps the starting symmetry unless such an order lowers it. All this is at 0 K, for perfectly ordered crystals, without zero-point energy, spin–orbit coupling or a Hubbard U. VASP gives the energies, forces and stresses, and our own optimiser moves the atoms and the cell, with the stress corrected for the finite cutoff."}, "values": {"volume_Å3_per_atom": 10.7, "density_g_per_cm3": 3.5, "formation_energy_eV_per_atom": -2.703, "band_gap_eV": 5.8, "least_direct_gap_eV": 5.85, "magnetic_order": "none"}, "structure": {"cell": {"a": 6.734, "b": 9.851, "c": 10.033, "alpha": 76.97, "beta": 83.17, "gamma": 73.45}, "sites": [["Ba", "2i", 0.2252, 0.4756, 0.2033], ["Ba", "2i", 0.2522, 0.02, 0.2769], ["B", "2i", 0.0172, 0.77, 0.4721], ["B", "2i", 0.1401, 0.2527, 0.9824], ["B", "2i", 0.2072, 0.7035, 0.8821], ["B", "2i", 0.2371, 0.5056, 0.5272], ["B", "2i", 0.2454, 0.1091, 0.7001], ["B", "2i", 0.258, 0.9931, 0.9559], ["B", "2i", 0.2758, 0.804, 0.6294], ["B", "2i", 0.3021, 0.3892, 0.7801], ["B", "2i", 0.3555, 0.243, 0.4752], ["B", "2i", 0.4898, 0.7313, 0.016], ["O", "2i", 0.0492, 0.1323, 0.6627], ["O", "2i", 0.0544, 0.6545, 0.965], ["O", "2i", 0.1207, 0.1027, 0.0102], ["O", "2i", 0.1214, 0.6247, 0.4438], ["O", "2i", 0.1564, 0.3152, 0.8342], ["O", "2i", 0.1557, 0.7825, 0.7525], ["O", "2i", 0.1624, 0.2295, 0.4297], ["O", "2i", 0.1742, 0.8313, 0.5121], ["O", "2i", 0.2464, 0.4996, 0.6659], ["O", "2i", 0.3129, 0.2559, 0.054], ["O", "2i", 0.322, 0.0117, 0.8186], ["O", "2i", 0.3456, 0.868, 0.0446], ["O", "2i", 0.349, 0.396, 0.4638], ["O", "2i", 0.3953, 0.1611, 0.6157], ["O", "2i", 0.402, 0.6638, 0.928], ["O", "2i", 0.4777, 0.808, 0.6278], ["O", "2i", 0.4778, 0.3694, 0.8451]], "relaxed_in": "rev-vdW-DF2", "starting_structure": "a measured one from the Crystallography Open Database", "before_relaxation": {"space_group": "P-1", "cell": {"a": 6.713, "b": 9.87, "c": 10, "alpha": 76.86, "beta": 83.2, "gamma": 73.33}, "sites": [["Ba", "2i", 0.2269, 0.4766, 0.2026], ["Ba", "2i", 0.2517, 0.0198, 0.2783], ["B", "2i", 0.0182, 0.7677, 0.4733], ["B", "2i", 0.1418, 0.2532, 0.9828], ["B", "2i", 0.2059, 0.7041, 0.8825], ["B", "2i", 0.2378, 0.5043, 0.5288], ["B", "2i", 0.2439, 0.1106, 0.6989], ["B", "2i", 0.2587, 0.995, 0.9553], ["B", "2i", 0.2772, 0.8027, 0.6299], ["B", "2i", 0.3035, 0.3872, 0.7813], ["B", "2i", 0.3543, 0.2433, 0.4757], ["B", "2i", 0.487, 0.7331, 0.0173], ["O", "2i", 0.0475, 0.135, 0.6623], ["O", "2i", 0.0517, 0.6559, 0.9628], ["O", "2i", 0.123, 0.1037, 0.0101], ["O", "2i", 0.1233, 0.6236, 0.4456], ["O", "2i", 0.1565, 0.3162, 0.8349], ["O", "2i", 0.157, 0.7825, 0.7529], ["O", "2i", 0.1627, 0.2303, 0.429], ["O", "2i", 0.1735, 0.8308, 0.5133], ["O", "2i", 0.248, 0.4976, 0.6664], ["O", "2i", 0.3154, 0.2558, 0.0539], ["O", "2i", 0.3202, 0.0135, 0.8183], ["O", "2i", 0.3457, 0.8702, 0.0435], ["O", "2i", 0.3471, 0.3961, 0.4653], ["O", "2i", 0.3942, 0.1611, 0.6153], ["O", "2i", 0.3974, 0.6653, 0.9311], ["O", "2i", 0.4782, 0.8061, 0.6269], ["O", "2i", 0.4793, 0.3664, 0.8446]]}}, "measured": ["Measured at an unlisted temperature: a = 6.713 Å, b = 9.870 Å, c = 10.000 Å, α = 76.86°, β = 83.20° and γ = 73.33° (Liu et al., Dalton Transactions, 2014; COD 7031260). The relaxed volume is 0.6% larger. In the measured cell, the relaxed fractional coordinates put every atom within 0.05 Å of its measured place."], "notes_on_the_results": {"notes": ["Relaxed Ba₂B₁₀O₁₇: space group P-1, 58 atoms in the primitive cell, 10.70 Å³ per atom, 3.50 g/cm³", "Neighbours: Ba1 has 12 O at 2.71 to 3.34 Å. Ba2 has 10 O at 2.70 to 3.16 Å [1 more O at 3.53 Å]. B1, B2, B9 and B10 have 4 O at 1.45 to 1.52 Å. B3, B4, B5, B6, B7 and B8 have 3 O at 1.36 to 1.40 Å. O1, O3, O4, O5, O6, O8, O11, O12, O13, O14, O15 and O17 have 2 B at 1.36 to 1.52 Å (120 to 136° apart) and 1 Ba at 2.70 to 3.01 Å. O2 has 2 B at 1.37 and 1.48 Å (125° apart) and 2 Ba at 2.78 and 3.34 Å. O7 and O10 have 2 B at 1.45 to 1.48 Å (119 to 123° apart) and 2 Ba at 2.73 to 3.01 Å. O9 has 2 B at 1.39 Å (135° apart) and 1 Ba at 3.25 Å. O16 has 2 B at 1.37 and 1.49 Å (125° apart) and 2 Ba at 3.16 and 3.19 Å. The shortest Ba–B distance is 3.17 Å.", "Formation energy: −2.703 eV per atom, from bcc Ba (space group Im-3m), α-rhombohedral B (space group R-3m) and O₂ molecules.", "Magnetism: no moments survive from a start with parallel spins.", "Band gap (rev-vdW-DF2): 5.80 eV, indirect, from the zone-boundary point k = (0.5, 0, 0) to the zone-boundary point k = (0, 0, 0.5). The least direct gap is 5.85 eV, at the zone-boundary point k = (0.5, 0, 0). Here k is in the reciprocal axes of the conventional cell."]}, "run_times": {"this_calculation": ["The learned potential PET-MAD, first guess at the structure, which DFT may not use (58 atoms): 33 s on 4 vCPUs (AMD EPYC).", "VASP, rev-vdW-DF2 single point, 2 runs (58 atoms): 4.7 min (12 k-points, spin-polarised, light settings) and 9.7 min (40 k-points) on 32 vCPUs (Intel Xeon).", "The learned potential PET-OMat, finite-difference Hessian to precondition DFT's relaxation (58 atoms): 25 s on 4 vCPUs (Intel Xeon).", "VASP, rev-vdW-DF2 relaxation (58 atoms, 12 k-points, 7 steps): 22 min on 32 vCPUs (AMD EPYC).", "VASP, rev-vdW-DF2 single point with band energies (58 atoms, 18 k-points, bands at 107 k-points): 25 min on 32 vCPUs (AMD EPYC).", "Together these used 33 vCPU-hours."]}}